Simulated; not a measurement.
{"material": "amorphous Y₀.₉Nb₀.₁O₁.₆ on monolayer WSe₂", "family": "amorphous insulators on monolayer channels", "design": {"channel": "WSe2", "host": "Y", "guest": "Nb", "share": 0.1, "nitrogen": 0}, "what": "one periodic stack of partly crystallised Y₀.₉Nb₀.₁O₁.₆ and monolayer WSe₂, with two interfaces", "formula": "Nb4W12Y40H8O74Se24", "method": "A stack is periodic, with one perfect trigonal prismatic sheet of 12 formula units between the two faces of a film of the insulator. The film was melted and quenched alone by the learned potential PET-MAD, with every mass set to 25 u, and four hydrogens on each face, which extra anions balance (two H₂O in an oxide). Restraints kept it within 21 Å, the anions apart, and each hydrogen on an anion near its face. That potential, with D3's dispersion, laid the sheet on the film and set the stack's height. Then r²SCAN+rVV10 relaxed its atoms for up to about eight steps at Γ, and r²SCAN at one other k-point lined up the sheet and the film's middle by the potentials at their atoms. The insulator's edges are medians over 6 cells of the glass alone, which PET-MAD quenched and r²SCAN relaxed. They are from PBE0 with 1/ε∞ of exact exchange, in one snapshot of PET-MAD's zero-point and 300 K vibrations. The sheet is cut from the 2H crystal, as r²SCAN+rVV10 relaxes that. Its edges are the free sheet's in HSE06, each moved as spin–orbit coupling moves r²SCAN's. The code is our DFT code, but for the crystal, the spin–orbit shifts and the glass's ε∞, which are VASP's.", "check_against_measurements": {"summary": "This method failed its check, against 20 barriers for holes by photoemission on MoS₂ and WS₂ of one or more layers. A change of insulator was 1.31 eV off (root mean square), where 0.5 was allowed and predicting no change gives 1.28. The values were 1.0 eV off, and the worst, one each of TiO₂ and ZnO, 2.5 eV. Three changes of channel on silica were 0.95 eV off, against 0.57. Six conduction edges by internal photoemission were from 0.4 eV too low to 1.4 eV too high. These figures are from before hydrogen was tethered to the anions in the melt. The channel's gap, which the barrier for electrons subtracts, is unchecked, as are the density, the permittivity and the bonds.", "properties": {}}, "caveats": ["The barriers rest on the dipoles of the film's faces, which the potential and the assumed amount of hydrogen set, and the standard errors leave that out. The potential feels no long-range field, and nothing keeps a film unpolarised. So a stack's barriers are for the film's middle, between faces whose own can differ by 2 eV. An insulator that is grown on a sheet may meet it quite differently, and its screening of the sheet's gap isn't included.", "A stack has a gap if r²SCAN gives it over 0.3 eV at its one k-point. The others are averaged in, and the mean is unsound if they are the majority.", "By our own rule, a cell is partly crystallised if its cations' strongest Bragg peak is over half a perfect crystal's. Glassy ones have 0.15 to 0.4 of it, and some lie between.", "The hybrid's gaps of these glasses can miss those of real films by about 2 eV either way. Silica's is 9.9 eV against a measured 8.9 (Afanas'ev and Stesmans, 2000).", "The quick quench leaves defects in some films, such as molecules of water, or silicon with under four anions."], "this_stack": {"electron_barrier_ev": 2.094, "hole_barrier_ev": 1.843, "r2scan_gap_at_one_k_point_ev": 1.922}, "mean_of_all_stacks": {"electron_barrier_ev": 2.531, "hole_barrier_ev": 1.403, "percent_with_a_gap": 100.0}, "partly_crystallised": true, "strongest_bragg_peak_of_the_cations": 0.7, "closest_pair_across_without_hydrogen": {"atoms": "Se–O", "angstrom": 3.14}, "hydrogens_on_no_anion": 0, "oxygens_with_two_or_more_hydrogens": 0, "quench_ps": 15.0, "structure_from_learned_potential": {"lattice_angstrom": [[11.424, 0.0, 0.0], [-5.712, 9.894, 0.0], [0.0, 0.0, 26.004]], "sites_fractional": [["W", 0.1578, 0.6616, 0.0593], ["Se", 0.827, 0.3303, 0.9951], ["Se", 0.826, 0.3312, 0.1231], ["W", 0.3265, 0.9984, 0.0591], ["Se", 0.9935, 0.6633, 0.9942], ["Se", 0.9923, 0.6631, 0.1229], ["W", 0.1616, 0.1628, 0.0594], ["Se", 0.8267, 0.8299, 0.9945], ["Se", 0.8262, 0.8285, 0.1228], ["W", 0.3267, 0.4966, 0.0591], ["Se", 0.9924, 0.1631, 0.9982], ["Se", 0.9938, 0.1638, 0.1225], ["W", 0.4943, 0.8302, 0.0594], ["Se", 0.1599, 0.4961, 0.9951], ["Se", 0.1606, 0.4971, 0.1235], ["W", 0.4938, 0.3297, 0.0586], ["Se", 0.1597, 0.9969, 0.9944], ["Se", 0.1593, 0.9959, 0.1232], ["W", 0.66, 0.663, 0.0584], ["Se", 0.3267, 0.3292, 0.9953], ["Se", 0.3277, 0.3302, 0.1229], ["W", 0.8245, 0.9943, 0.0595], ["Se", 0.4935, 0.6641, 0.995], ["Se", 0.4938, 0.663, 0.1229], ["W", 0.6598, 0.1636, 0.0591], ["Se", 0.3259, 0.8297, 0.9974], ["Se", 0.326, 0.8302, 0.1227], ["W", 0.8265, 0.4974, 0.0585], ["Se", 0.4941, 0.1631, 0.9946], ["Se", 0.4932, 0.1639, 0.123], ["W", 0.9932, 0.8297, 0.0586], ["Se", 0.6596, 0.4964, 0.9944], ["Se", 0.6598, 0.4967, 0.1225], ["W", 0.9934, 0.3324, 0.0597], ["Se", 0.6599, 0.9965, 0.9952], ["Se", 0.6595, 0.997, 0.1234], ["Y", 0.7719, 0.713, 0.8347], ["Y", 0.4758, 0.3852, 0.8358], ["Y", 0.4868, 0.7379, 0.8459], ["O", 0.9963, 0.3576, 0.4654], ["Y", 0.5349, 0.612, 0.5132], ["O", 0.863, 0.4135, 0.7533], ["O", 0.9283, 0.6492, 0.8149], ["Y", 0.6299, 0.1788, 0.613], ["Y", 0.2344, 0.2861, 0.7239], ["O", 0.5846, 0.2751, 0.8032], ["O", 0.6114, 0.5648, 0.6499], ["O", 0.7374, 0.3236, 0.4481], ["O", 0.0196, 0.1881, 0.8796], ["O", 0.7593, 0.0254, 0.5537], ["O", 0.8249, 0.5758, 0.4052], ["O", 0.3576, 0.4912, 0.883], ["O", 0.0599, 0.1561, 0.5642], ["Nb", 0.3185, 0.4817, 0.402], ["Y", 0.8592, 0.0469, 0.3134], ["O", 0.8901, 0.5959, 0.6491], ["Y", 0.4886, 0.2224, 0.4981], ["O", 0.4522, 0.3885, 0.7455], ["O", 0.1551, 0.4124, 0.371], ["O", 0.559, 0.6152, 0.8079], ["O", 0.7984, 0.8615, 0.3603], ["Y", 0.7939, 0.031, 0.8459], ["O", 0.7176, 0.1836, 0.8739], ["O", 0.6483, 0.809, 0.4804], ["O", 0.7803, 0.7219, 0.7401], ["O", 0.0813, 0.1309, 0.3428], ["Y", 0.2798, 0.9162, 0.6858], ["Y", 0.1344, 0.8537, 0.5305], ["Y", 0.1501, 0.563, 0.4946], ["Nb", 0.914, 0.2935, 0.7285], ["Y", 0.801, 0.5531, 0.4983], ["O", 0.1076, 0.6138, 0.4183], ["Y", 0.925, 0.4383, 0.3937], ["O", 0.5945, 0.9386, 0.8061], ["O", 0.932, 0.946, 0.8176], ["O", 0.5818, 0.3196, 0.6501], ["O", 0.2338, 0.2905, 0.4418], ["Y", 0.8799, 0.9464, 0.5111], ["O", 0.7102, 0.3382, 0.34], ["O", 0.2232, 0.2559, 0.8059], ["Y", 0.2417, 0.3107, 0.5294], ["O", 0.9192, 0.7733, 0.4831], ["O", 0.8509, 0.0341, 0.2357], ["O", 0.4372, 0.0219, 0.751], ["O", 0.2741, 0.6197, 0.8108], ["O", 0.0209, 0.8715, 0.6864], ["Y", 0.9398, 0.8067, 0.4014], ["O", 0.774, 0.9206, 0.6685], ["Y", 0.5019, 0.2317, 0.7256], ["O", 0.5744, 0.1071, 0.5304], ["Y", 0.1453, 0.714, 0.8321], ["Y", 0.802, 0.4182, 0.8396], ["Y", 0.8928, 0.1318, 0.6229], ["Y", 0.4501, 0.0556, 0.8359], ["O", 0.3701, 0.84, 0.8785], ["O", 0.8505, 0.2918, 0.585], ["Y", 0.8039, 0.2179, 0.5069], ["O", 0.4154, 0.4792, 0.5776], ["O", 0.0034, 0.602, 0.5357], ["O", 0.2218, 0.6519, 0.6421], ["Y", 0.9384, 0.6608, 0.7296], ["O", 0.2851, 0.793, 0.4956], ["Y", 0.1339, 0.0475, 0.6258], ["O", 0.1022, 0.3811, 0.7579], ["O", 0.1607, 0.8929, 0.3885], ["Nb", 0.3232, 0.5792, 0.6119], ["O", 0.4888, 0.9989, 0.6536], ["O", 0.1551, 0.7289, 0.7411], ["O", 0.7823, 0.0783, 0.4421], ["Y", 0.2336, 0.1013, 0.4141], ["Y", 0.5539, 0.6079, 0.7245], ["O", 0.2134, 0.9307, 0.8318], ["Y", 0.9894, 0.5035, 0.6123], ["O", 0.4408, 0.4513, 0.3659], ["O", 0.1758, 0.4666, 0.569], ["Y", 0.8187, 0.7446, 0.6326], ["O", 0.0102, 0.0205, 0.4409], ["Y", 0.1497, 0.4059, 0.8425], ["O", 0.3962, 0.2624, 0.5674], ["O", 0.8726, 0.2285, 0.3569], ["O", 0.4643, 0.7406, 0.7194], ["Y", 0.9158, 0.9585, 0.732], ["O", 0.4685, 0.1973, 0.4097], ["O", 0.4534, 0.7237, 0.571], ["Y", 0.2883, 0.807, 0.4109], ["Y", 0.6515, 0.1435, 0.3928], ["O", 0.6849, 0.5049, 0.8678], ["O", 0.6926, 0.8298, 0.8794], ["Nb", 0.5615, 0.4272, 0.5985], ["O", 0.3278, 0.5257, 0.4774], ["O", 0.3715, 0.1829, 0.8739], ["O", 0.289, 0.1263, 0.6925], ["O", 0.4025, 0.6771, 0.3903], ["O", 0.5703, 0.4596, 0.4711], ["O", 0.0091, 0.3661, 0.6672], ["O", 0.0466, 0.1394, 0.6809], ["O", 0.7557, 0.1733, 0.682], ["O", 0.2207, 0.9237, 0.6041], ["O", 0.6321, 0.9843, 0.3304], ["O", 0.6634, 0.3723, 0.5547], ["Y", 0.2456, 0.6021, 0.7282], ["O", 0.5069, 0.9439, 0.4295], ["Y", 0.0094, 0.2065, 0.4147], ["O", 0.3254, 0.4904, 0.6752], ["Y", 0.5961, 0.9619, 0.7198], ["O", 0.6976, 0.6127, 0.5593], ["Y", 0.6205, 0.843, 0.4006], ["Y", 0.5234, 0.9023, 0.5173], ["O", 0.8579, 0.1264, 0.7655], ["O", 0.0184, 0.4861, 0.8623], ["O", 0.2666, 0.0611, 0.4919], ["O", 0.9631, 0.8877, 0.5767], ["Y", 0.6038, 0.4173, 0.3921], ["Y", 0.1563, 0.0774, 0.8525], ["H", 0.7257, 0.323, 0.3051], ["H", 0.5732, 0.9456, 0.3014], ["H", 0.1393, 0.2082, 0.3218], ["H", 0.8624, 0.0277, 0.1996], ["H", 0.0069, 0.1975, 0.9158], ["H", 0.3559, 0.8464, 0.9148], ["H", 0.7257, 0.195, 0.9107], ["H", 0.3602, 0.476, 0.9193]]}, "structure_after_r2scan": {"lattice_angstrom": [[11.424, 0.0, 0.0], [-5.712, 9.894, 0.0], [0.0, 0.0, 26.004]], "sites_fractional": [["W", 0.0597, 0.6592, 0.0577], ["Se", 0.7267, 0.3275, 0.9936], ["Se", 0.7274, 0.328, 0.1222], ["W", 0.228, 0.9946, 0.0579], ["Se", 0.8933, 0.6599, 0.9931], ["Se", 0.8934, 0.6602, 0.1219], ["W", 0.0606, 0.1598, 0.0581], ["Se", 0.7266, 0.8264, 0.9938], ["Se", 0.7271, 0.8262, 0.1224], ["W", 0.2267, 0.4938, 0.0582], ["Se", 0.892, 0.1594, 0.9949], ["Se", 0.8938, 0.1611, 0.122], ["W", 0.3939, 0.8271, 0.0579], ["Se", 0.0612, 0.4935, 0.9933], ["Se", 0.0603, 0.4939, 0.1224], ["W", 0.3944, 0.3266, 0.0583], ["Se", 0.0607, 0.9936, 0.9935], ["Se", 0.061, 0.9935, 0.122], ["W", 0.5605, 0.6601, 0.0581], ["Se", 0.2275, 0.3267, 0.9945], ["Se", 0.2268, 0.3266, 0.1223], ["W", 0.7259, 0.9923, 0.0584], ["Se", 0.394, 0.6602, 0.9938], ["Se", 0.3939, 0.6606, 0.1222], ["W", 0.5603, 0.1604, 0.0583], ["Se", 0.2263, 0.8269, 0.9938], ["Se", 0.2267, 0.8267, 0.1218], ["W", 0.7268, 0.494, 0.0577], ["Se", 0.3949, 0.1609, 0.9936], ["Se", 0.3939, 0.1599, 0.1226], ["W", 0.8937, 0.8268, 0.0577], ["Se", 0.5602, 0.4935, 0.9934], ["Se", 0.5609, 0.4937, 0.1223], ["W", 0.8942, 0.3284, 0.058], ["Se", 0.5611, 0.9946, 0.9939], ["Se", 0.5599, 0.9931, 0.1225], ["Y", 0.7963, 0.7109, 0.8343], ["Y", 0.5032, 0.3836, 0.836], ["Y", 0.515, 0.7484, 0.8332], ["O", 0.0248, 0.3599, 0.4658], ["Y", 0.563, 0.6135, 0.5136], ["O", 0.8892, 0.4124, 0.7533], ["O", 0.9523, 0.6457, 0.8151], ["Y", 0.659, 0.1829, 0.6134], ["Y", 0.2618, 0.2869, 0.7229], ["O", 0.6098, 0.2679, 0.8041], ["O", 0.64, 0.5673, 0.6498], ["O", 0.7647, 0.3255, 0.4486], ["O", 0.0499, 0.1827, 0.8841], ["O", 0.7863, 0.026, 0.5535], ["O", 0.8511, 0.5777, 0.4063], ["O", 0.3792, 0.4748, 0.8811], ["O", 0.0883, 0.1598, 0.564], ["Nb", 0.3464, 0.4828, 0.4027], ["Y", 0.8892, 0.049, 0.3137], ["O", 0.9185, 0.5956, 0.6493], ["Y", 0.5157, 0.2233, 0.4986], ["O", 0.4791, 0.3861, 0.7457], ["O", 0.1839, 0.4157, 0.3714], ["O", 0.5852, 0.6091, 0.808], ["O", 0.8299, 0.868, 0.3612], ["Y", 0.8251, 0.0366, 0.8453], ["O", 0.7855, 0.2063, 0.8766], ["O", 0.6757, 0.8092, 0.4798], ["O", 0.8079, 0.7218, 0.7399], ["O", 0.111, 0.1351, 0.343], ["Y", 0.299, 0.9132, 0.6856], ["Y", 0.161, 0.8546, 0.5295], ["Y", 0.1791, 0.566, 0.4942], ["Nb", 0.9437, 0.2953, 0.7283], ["Y", 0.8293, 0.5542, 0.4984], ["O", 0.1346, 0.6167, 0.4184], ["Y", 0.9529, 0.4403, 0.3938], ["O", 0.6243, 0.9644, 0.8079], ["O", 0.9588, 0.945, 0.8172], ["O", 0.6081, 0.3213, 0.651], ["O", 0.2616, 0.2926, 0.4421], ["Y", 0.9066, 0.9467, 0.5106], ["O", 0.7397, 0.3403, 0.341], ["O", 0.2407, 0.2466, 0.8035], ["Y", 0.2701, 0.3137, 0.5294], ["O", 0.9472, 0.7749, 0.4838], ["O", 0.8785, 0.0242, 0.2354], ["O", 0.4515, 0.0156, 0.7515], ["O", 0.2939, 0.6135, 0.8123], ["O", 0.0512, 0.8719, 0.6868], ["Y", 0.9681, 0.8087, 0.402], ["O", 0.8012, 0.9193, 0.669], ["Y", 0.5256, 0.2272, 0.7257], ["O", 0.6031, 0.1093, 0.5309], ["Y", 0.1667, 0.7072, 0.8333], ["Y", 0.8269, 0.4156, 0.8395], ["Y", 0.9177, 0.1274, 0.6225], ["Y", 0.4653, 0.0475, 0.8355], ["O", 0.3964, 0.8348, 0.8786], ["O", 0.8796, 0.2922, 0.5859], ["Y", 0.8328, 0.2209, 0.5073], ["O", 0.4429, 0.4819, 0.5786], ["O", 0.0318, 0.6036, 0.5355], ["O", 0.2576, 0.6611, 0.6437], ["Y", 0.9646, 0.6594, 0.7301], ["O", 0.3138, 0.795, 0.495], ["Y", 0.1642, 0.0515, 0.6242], ["O", 0.1309, 0.3818, 0.7582], ["O", 0.1879, 0.8953, 0.3896], ["Nb", 0.3526, 0.5838, 0.6118], ["O", 0.5159, 0.0068, 0.6563], ["O", 0.1796, 0.7261, 0.7423], ["O", 0.8095, 0.08, 0.4426], ["Y", 0.2623, 0.1044, 0.4143], ["Y", 0.5817, 0.6062, 0.725], ["O", 0.2341, 0.924, 0.8344], ["Y", 0.0186, 0.5044, 0.6117], ["O", 0.47, 0.4545, 0.3666], ["O", 0.2033, 0.4714, 0.5698], ["Y", 0.8489, 0.7456, 0.6329], ["O", 0.0385, 0.0215, 0.4413], ["Y", 0.1754, 0.4012, 0.8429], ["O", 0.4237, 0.2644, 0.5684], ["O", 0.9018, 0.2305, 0.3578], ["O", 0.4975, 0.746, 0.7356], ["Y", 0.9456, 0.9593, 0.7319], ["O", 0.497, 0.1984, 0.4102], ["O", 0.4823, 0.727, 0.5707], ["Y", 0.3162, 0.8092, 0.4105], ["Y", 0.68, 0.1451, 0.3932], ["O", 0.71, 0.5027, 0.8694], ["O", 0.7147, 0.8314, 0.8733], ["Nb", 0.5897, 0.429, 0.599], ["O", 0.3554, 0.5265, 0.4785], ["O", 0.3933, 0.1803, 0.8729], ["O", 0.3155, 0.1284, 0.6914], ["O", 0.43, 0.6787, 0.3918], ["O", 0.5965, 0.4591, 0.472], ["O", 0.0421, 0.3742, 0.6682], ["O", 0.074, 0.1403, 0.6797], ["O", 0.7855, 0.1751, 0.6819], ["O", 0.2462, 0.9229, 0.6032], ["O", 0.6632, 0.9875, 0.3302], ["O", 0.6918, 0.3733, 0.5557], ["Y", 0.2712, 0.6014, 0.7297], ["O", 0.5351, 0.9455, 0.4291], ["Y", 0.0373, 0.2076, 0.4156], ["O", 0.3615, 0.5032, 0.6767], ["Y", 0.6226, 0.9698, 0.7218], ["O", 0.7256, 0.6138, 0.5594], ["Y", 0.6483, 0.8448, 0.4003], ["Y", 0.5528, 0.9049, 0.5162], ["O", 0.8884, 0.1273, 0.7647], ["O", 0.0442, 0.4828, 0.8627], ["O", 0.2933, 0.0643, 0.4924], ["O", 0.9901, 0.8912, 0.5771], ["Y", 0.6315, 0.4181, 0.3926], ["Y", 0.1778, 0.0742, 0.852], ["H", 0.7536, 0.3241, 0.3059], ["H", 0.6088, 0.9544, 0.2996], ["H", 0.169, 0.2159, 0.3236], ["H", 0.8787, 0.9749, 0.2057], ["H", 0.0359, 0.1921, 0.92], ["H", 0.3926, 0.8398, 0.9154], ["H", 0.8439, 0.2399, 0.9062], ["H", 0.3895, 0.4702, 0.9176]]}, "definitions": "The barrier for holes is the channel's valence edge less the insulator's, and that for electrons is the insulator's conduction edge less the channel's. By our own rule, the glass's valence edge passes over one filled level for every 20 anions, which in oxides usually puts it 0.2 to 0.7 eV under the highest, and with nitrogen can put it further. Its conduction edge passes over up to as many empty levels that are spread over fewer than ten atoms.", "run_times": ["r²SCAN and HSE06 on the channel in our DFT code, 2 runs (3 to 12 atoms): 24 to 45 s each on 16 vCPUs (AMD EPYC, Intel Xeon).", "melt, quench and vibrations of the glass with PET-MAD, 6 runs (99 atoms): 1,892 to 1,961 s each on 4 vCPUs (AMD EPYC).", "r²SCAN relaxation of the glass in our DFT code, 6 runs (99 atoms): 139 to 394 s each on 16 vCPUs (AMD EPYC).", "levels of the glass in our DFT code, once with HSE06 and twice with dielectric-dependent PBE0, 6 runs (99 atoms): 186 to 513 s each on 16 vCPUs (AMD EPYC).", "melt and quench of the film with PET-MAD, 16 runs (126 atoms): 1,921 to 4,593 s each on 4 vCPUs (AMD EPYC).", "relaxation of the sheet on the film with PET-MAD and D3, 16 runs (162 atoms): 393 to 769 s each on 4 vCPUs (AMD EPYC, Intel Xeon).", "r²SCAN+rVV10 relaxation of the stack in our DFT code, 15 runs (162 atoms): 89 to 144 s each on 16 vCPUs (AMD EPYC, Intel Xeon).", "r²SCAN+rVV10 relaxation of the stack in our DFT code, with no result as it stopped with an error, 2 runs: 157 to 203 s each on 16 vCPUs (AMD EPYC)."]}